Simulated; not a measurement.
{"formula": "SrAl", "space_group": "P6_3/mmc", "property": "plasma frequency and Fermi velocity", "method": {"name": "r²SCAN+rVV10", "program": "The DFT code and BoltzTraP2 26.3.1", "known_error": "In our tests on 28 metals, its plasma frequencies missed the measured ones by 13% in the median and were mostly too high, most of all in the magnets Fe and FeSn, at 1.7 and 2.6 times the measured."}, "notes": ["BoltzTraP2 interpolated the bands from 966 irreducible k-points. The sums over the Fermi surface are at 300 K, without spin–orbit coupling. The plasma frequency is Drude's, unscreened. All electrons are taken to have one mean free path λ, which isn't calculated. Correlations that make electrons heavier are left out."], "structure": {"cell": {"a": 4.493, "c": 16.829}, "sites": [["Sr", "4f", "1/3", "2/3", 0.6146], ["Al", "2b", 0, 0, 0.25], ["Al", "2c", "1/3", "2/3", 0.25]], "relaxed_in": "r²SCAN+rVV10", "starting_structure": "a calculated one from the Alexandria database"}, "values": {"plasma_frequency_eV": 2.1, "rms_fermi_velocity_1e5_m_per_s": 3.88, "resistivity_times_mean_free_path_1e-16_ohm_m2": 47.0, "lowest_plasma_frequency_eV": 1.43, "highest_plasma_frequency_eV": 2.37, "resistivity_times_mean_free_path_along_best_axis_1e-16_ohm_m2": 37.9, "resistivity_times_mean_free_path_along_worst_axis_1e-16_ohm_m2": 90.0}, "ground_state": {"method": "r²SCAN+rVV10", "program": "dft", "energy_above_hull_meV_per_atom": 32, "magnetic_order": "none"}, "notes_on_the_results": {"notes": ["The plasma frequency is 2.37 eV in the ab plane and 1.43 along c, with a root mean square of 2.10. On their own k-mesh, these sums have 0.41 states per eV and atom at the Fermi level.", "The resistivity times λ is 37.9 × 10⁻¹⁶ Ω m² in the ab plane and 90.0 along c, with a harmonic mean of 47.0.", "The remaining notes are on the crystal's structure and ground state.", "Another structure of this formula, one built by analogy with a form of EuAl, in space group Pmmn, lies 21 meV per atom below the crystal."]}, "run_times": {"this_property": ["r²SCAN+rVV10 single point with band energies (8 atoms, 243 k-points, bands at 32 k-points): 12 s on 4 vCPUs (Intel Xeon).", "r²SCAN+rVV10 single point with band energies, 8 runs (8 atoms, 243 k-points): from 4 s (bands at 81 k-points) to 23 s (bands at 320 k-points) on 16 vCPUs, summing to 84 s.", "BoltzTraP2, band interpolation and Boltzmann transport, 5 runs (8 atoms, 9 bands): from 4 s (32 irreducible k-points) to 14 s (966 irreducible k-points) on 4 vCPUs (Intel Xeon), summing to 31 s.", "Together these used 25 vCPU-minutes."]}}